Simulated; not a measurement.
{"formula": "YZn2", "space_group": "Fd-3m", "property": "orbital make-up of the electronic states", "method": {"name": "r²SCAN, with Löwdin's projections of the states", "program": "our DFT code", "known_error": "In our tests on 61 crystals, our DFT code and VASP agreed within 0.05 eV on a centre and 1 point on a share nine times in ten, but another choice of orbitals often changes a share by 10 to 60% of itself, and typically moves a centre by 0.1 eV, or by 0.3 for an early metal's d and 0.7 for a metal's p."}, "notes": ["Our DFT code projects the states on free atoms' orbitals, made orthogonal by Löwdin's method, and our own script averages over energy, so counts and shares are approximate.", "A shell's centre is the mean energy of the middle 80% of its filled states, over all its element's atoms, and its marks are the means around their 10% and 90% points. Its count includes its share of the bonds, so a formally empty shell has one too.", "In our tests against measurement (in arXiv:1505.05245 and arXiv:2007.11150), r²SCAN put the d states of Zn and Cd 1.6 to 3.2 eV too high.", "Energies are from the Fermi level, and states are counted down to −17 eV. A shell may have gaps between its marks, so its centre is a mean and needn't be a level. Weight in a distant band can pull a mark far out, and the centre too.", "Densities of states are of both spins, and are converged to about 5%, except beside narrow peaks and in dips. Those at the Fermi level are averaged over about 0.1 eV, so beside a steep edge they take in its tail.", "The rest of the states lies in shells that aren't named, such as most elements' outer s, or in no orbital, as between the atoms. Most metals' empty p shells aren't projected on, so their neighbours' counts and shares take in part of that weight.", "The d shell of Y is wide enough to take in part of the neighbours' states, so its weight in the filled states and at the Fermi level can be too high."], "values": {"filled_shells": {"Y 4d": {"electrons_per_atom": 2.7, "centre_eV": -1.91, "lower_mark_eV": -5.9, "upper_mark_eV": -0.4}, "Zn 3d": {"electrons_per_atom": 10.0, "centre_eV": -7.36, "lower_mark_eV": -7.8, "upper_mark_eV": -7.0}}, "states_at_the_fermi_level_per_eV_per_atom": 0.52, "mean_states_per_eV_per_atom_in_ranges_from_the_fermi_level": {"−1.5 to 0 eV": 0.55, "−0.3 to 0 eV": 0.38, "0 to 0.3 eV": 0.89, "0 to 1.5 eV": 0.65}, "shares_at_the_fermi_level_percent": {"Y 4d": 64, "Zn 3d": 1, "the rest": 34}, "states_at_the_fermi_level_per_eV_per_atom_of_its_element": {"Y 4d": 1.0, "Zn 3d": 0.011}}, "structure": {"origin_choice": 2, "cell": {"a": 7.671}, "sites": [["Y", "8a", 0.125, 0.125, 0.125], ["Zn", "16d", 0.5, 0.5, 0.5]], "relaxed_in": "r²SCAN", "starting_structure": "a calculated one from the Materials Project"}, "ground_state": {"method": "r²SCAN", "program": "our DFT code", "energy_above_hull_meV_per_atom": 72, "magnetic_order": "none"}, "notes_on_the_results": {"notes": ["Within 1.5 eV of the Fermi level the density of states, per eV and atom and averaged over about 0.1 eV, is highest (1.08) at +0.30 eV. It stays above half of that from +0.03 to +0.62 eV. Within 1.5 eV of the Fermi level it is lowest (0.27) at the upper end of that range.", "The remaining notes are on the crystal's structure and ground state.", "The crystal lies 72 meV per atom above another structure of this formula, one built by analogy with a form of TbZn₂, in space group Imma."]}, "run_times": {"this_property": ["Our DFT code, r²SCAN single point with density of states (6 atoms, 8×8×8 k-mesh, 15×15×15 k-mesh for the density of states): 23 s on 4 vCPUs (Intel Xeon)."]}}